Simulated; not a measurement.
{"formula": "Cs3Pr(PO4)2", "space_group": "P-3m1", "property": "effective masses", "method": {"name": "r²SCAN without spin–orbit coupling or phonons, as the bare bands' conductivity masses, averaged over each edge's carriers at 300 K", "program": "Our DFT code and BoltzTraP2 26.3.1"}, "notes": ["A carrier's mass is the harmonic mean over directions.", "The distance to the next band is the least at one k-point, among the states within 0.1 eV of the edge.", "Real 4f levels, which are left out, can lie within the gap, and then take the place of a band edge.", "The remaining notes are on the crystal's structure and ground state.", "Pr is calculated as trivalent, with its 4f electrons held in the core, so their moment and levels are left out. Its PAW file is pslibrary's, regenerated with an added f projector that was set by agreement with VASP.", "Pr's filled 4f level can really lie above the anions' bands, and narrow the gap greatly.", "The gap in r²SCAN is usually too narrow, unless a real 4f level lies inside it."], "caution": "Some of these results are doubtful; see the notes after them.", "values": {"electron_mass_mₑ": 0.77, "electron_masses_by_direction_mₑ": {"in the ab plane": 0.8, "along c": 0.72}, "electron_density_of_states_mass_mₑ": 0.74, "effective_density_of_conduction_states_at_300_K_per_cm3": 1.6e+19, "conduction_bottom_at": "Γ", "distance_to_the_next_conduction_band_eV": 0.38, "hole_mass_mₑ": 9.4, "hole_masses_by_direction_mₑ": {"in the ab plane": 11, "along c": 7.1}, "hole_density_of_states_mass_mₑ": 17, "effective_density_of_valence_states_at_300_K_per_cm3": 1.8e+21, "valence_top_at": "A", "distance_to_the_next_valence_band_eV": 0.0}, "structure": {"cell": {"a": 5.913, "c": 8.653}, "sites": [["Cs", "1a", 0, 0, 0], ["Cs", "2d", "1/3", "2/3", 0.2311], ["Pr", "1b", 0, 0, 0.5], ["P", "2d", "1/3", "2/3", 0.7193], ["O", "2d", "1/3", "2/3", 0.8953], ["O", "6i", 0.1907, 0.8093, 0.658]], "relaxed_in": "r²SCAN", "starting_structure": "a calculated one from the Alexandria database"}, "ground_state": {"method": "r²SCAN", "program": "our DFT code", "energy_above_hull_meV_per_atom": 0, "magnetic_order_without_4f_moments": "none"}, "notes_on_the_results": {"notes": ["Two bands meet at the valence top, to within 5 meV."], "on_the_method": {"known_error": "We have no test on bands as narrow as its holes', whose masses depend strongly on the functional, and whose real carriers often hop as small polarons."}}, "run_times": {"this_property": ["Our DFT code, r²SCAN single point with band energies, 2 runs (14 atoms, 36 k-points): 20 s (bands at 39 k-points) and 21 s (bands at 31 k-points) on 4 vCPUs (Intel Xeon).", "Our DFT code, r²SCAN single point with band energies, 3 runs (14 atoms, 36 k-points): from 16 s (bands at 193 k-points) to 23 s (bands at 320 k-points) on 16 vCPUs (Intel Xeon), summing to 59 s.", "BoltzTraP2, band interpolation and Boltzmann transport (14 atoms, 8 bands, 223 irreducible k-points): 4 s on 4 vCPUs (AMD EPYC).", "Together these used 19 vCPU-minutes."]}}